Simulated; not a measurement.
{"material": "amorphous Ta₇₁Ba₂₉ oxide", "family": "optical oxide films and glasses", "design": {"base": "Ta", "second": "Ba", "second_percent": 29, "third": null, "third_percent": 0, "fourth": null, "fourth_percent": 0}, "nominal_atomic_percent": {"Ba": 9.46, "O": 67.37, "Ta": 23.16}, "method": "One cell of this glass, which learned potentials quenched from the melt and DFT then relaxed. One cell's values scatter about the glass's. Springs kept the hot anions from pairing. So fast a quench leaves more disorder than a real glass has, and the composition may really crystallise or unmix. VASP then calculated the cells in r²SCAN+rVV10 at one k-point, without spin. A cell counts as relaxed if no force is over 0.15 eV/Å. A learned potential proposes how the ions follow a strain or a field, and directions in which it slides are pinned. That can leave one cell's modulus a fifth too high. The moduli are Voigt's averages, an upper bound. Neighbours are counted within 1.32 times the cation's usual distance to its three nearest anions, and their means are over the cations. The mean bond length averages each kind of bond's median. The formation energy is from the elements' crystals and molecules, whose runs had their own cutoff and k-meshes, with no correction. The electrons' responses are plain r²SCAN's. The spectrum is of independent electrons on a finer mesh, with the empty bands raised by HSE06's shift. Tauc's line is fitted where α is 30,000 to 200,000 per cm, and no gap is given where it ends well below the cells' lowest transitions. The index is at 633 nm, from ε∞ in a finite field, with that spectrum's dispersion.", "check_against_measurements": {"summary": "Against measurements on dense films and bulk glasses of oxides and oxynitrides, this method's mean error, and its root-mean-square error in a change, were: density 1% low and 5% (45 cases); Young's modulus 18% low and 21% (29 cases); index 1% high and 3% (34 cases); dielectric constant κ 3% low and 37% (76 cases); Tauc gap 13% low and 23% (31 cases, and 1 with no value). Over amorphous materials of all sorts, they were 1% high and 2% for 50 bond lengths, and 1% high and 13% for 53 coordination numbers. No formation energy or thermal conductivity was compared.", "properties": {"density": {"bar": "met", "least_change_taken_as_resolved": "12%"}, "Young's modulus": {"bar": "missed, with an error in a change of 21% (23% among films), against a bar of 11% and 64% for predicting no change", "least_change_taken_as_resolved": "26%"}, "refractive index": {"bar": "missed, with an error in a change of 4.1% among films, against a bar of 3.5% and 19% for predicting no change", "least_change_taken_as_resolved": "7%"}, "dielectric constant κ": {"bar": "missed, with an error in a change of 37% (45% among films), against a bar of 15% and 90% for predicting no change", "least_change_taken_as_resolved": "57%"}, "Tauc gap": {"bar": "missed, with an error in a change of 23%, against a bar of 9% and 39% for predicting no change", "least_change_taken_as_resolved": "26%"}, "mean bond length": {"bar": "missed, with an error in a change of 2.7% among films, against a bar of 2% and 22% for predicting no change", "least_change_taken_as_resolved": "4%"}, "mean coordination number": {"bar": "missed, with an error in a change of 13% (15% among films), against a bar of 10% and 69% for predicting no change", "least_change_taken_as_resolved": "17%"}}}, "atoms_in_the_cell": {"Ba": 10, "O": 70, "Ta": 24}, "density_g_per_cm3": 7.254, "youngs_modulus_gpa": 75.95, "mean_coordination": 6.441, "mean_bond_length_angstrom": 2.292, "formation_energy_ev_per_atom": -3.176, "bulk_modulus_gpa": 70.447, "shear_modulus_gpa": 28.762, "failures": [], "structure_from_the_learned_potential": {"cubic_cell_side_angstrom": 11.669, "positions_angstrom": {"Ba": [[2.317, 1.675, 10.816], [5.971, 4.447, 1.657], [9.973, 4.722, 2.787], [0.301, 9.184, 1.981], [5.852, 6.536, 5.154], [10.827, 11.657, 5.656], [3.938, 9.41, 10.596], [6.988, 8.123, 0.459], [1.823, 4.28, 5.43], [9.738, 1.232, 11.556]], "O": [[0.063, 5.793, 9.848], [5.883, 1.623, 2.558], [6.147, 1.647, 5.232], [7.552, 11.352, 1.016], [2.741, 9.32, 6.76], [7.297, 3.487, 9.111], [7.547, 0.805, 9.458], [1.844, 11.323, 2.861], [0.712, 9.028, 4.69], [2.436, 4.471, 11.293], [10.305, 4.48, 5.326], [9.497, 10.751, 9.968], [4.329, 6.712, 11.091], [1.64, 0.116, 6.854], [11.444, 10.086, 7.683], [6.49, 9.736, 9.758], [11.462, 5.35, 0.66], [3.472, 5.375, 1.931], [3.77, 0.337, 1.222], [5.912, 9.161, 5.4], [7.233, 4.215, 6.416], [9.378, 5.291, 7.83], [5.29, 7.182, 2.429], [0.637, 10.453, 9.976], [8.862, 2.033, 5.55], [9.456, 4.611, 10.349], [7.98, 6.458, 3.752], [9.13, 1.055, 2.888], [4.704, 11.472, 6.817], [4.354, 4.527, 6.502], [7.774, 3.443, 3.294], [1.742, 8.36, 8.912], [9.034, 6.479, 0.909], [4.819, 3.44, 10.679], [3.088, 2.212, 2.894], [5.196, 0.569, 10.798], [0.526, 4.728, 7.715], [6.951, 2.171, 0.151], [7.364, 10.984, 7.039], [7.368, 11.375, 4.099], [11.646, 2.771, 10.116], [7.274, 6.731, 7.983], [5.464, 5.174, 8.83], [3.365, 8.996, 3.85], [4.926, 3.882, 4.013], [1.573, 6.914, 1.781], [9.072, 7.738, 5.882], [6.831, 5.63, 11.084], [2.609, 2.38, 8.378], [0.445, 1.548, 1.13], [4.556, 11.431, 4.057], [5.414, 10.293, 1.624], [1.1, 3.886, 2.591], [3.392, 2.004, 5.662], [1.461, 6.862, 6.481], [2.988, 11.294, 8.962], [10.134, 2.81, 7.812], [8.056, 8.94, 2.546], [2.762, 5.814, 8.883], [10.867, 8.225, 11.008], [3.143, 8.993, 1.425], [10.576, 7.265, 3.211], [10.952, 7.622, 8.273], [10.105, 10.72, 1.307], [0.307, 1.79, 4.239], [2.989, 6.657, 4.324], [9.804, 9.953, 3.994], [8.956, 9.155, 8.286], [8.841, 6.978, 9.858], [5.205, 2.12, 8.171]], "Ta": [[6.201, 2.1, 10.107], [10.975, 4.061, 9.074], [7.616, 5.404, 9.497], [3.469, 7.275, 2.522], [5.813, 0.447, 1.005], [1.643, 5.079, 1.284], [10.795, 9.445, 9.482], [3.939, 5.198, 10.209], [3.67, 10.581, 2.57], [6.014, 10.935, 5.544], [5.671, 3.823, 7.463], [3.271, 1.05, 7.339], [7.746, 1.778, 4.025], [7.748, 10.676, 8.859], [9.166, 3.743, 6.476], [1.653, 10.236, 8.091], [9.066, 7.934, 3.909], [1.084, 6.593, 8.336], [1.31, 1.546, 2.746], [4.574, 2.134, 4.115], [9.071, 7.325, 7.683], [8.782, 10.77, 2.567], [2.188, 8.274, 5.295], [10.22, 6.374, 11.223]]}}, "structure_relaxed_by_dft": {"cubic_cell_side_angstrom": 11.61, "positions_angstrom": {"Ba": [[2.304, 1.661, 10.768], [5.964, 4.463, 1.657], [9.942, 4.671, 2.787], [0.298, 9.145, 1.992], [5.8, 6.49, 5.142], [10.745, 11.565, 5.654], [3.934, 9.385, 10.546], [6.915, 8.084, 0.443], [1.768, 4.255, 5.412], [9.674, 1.266, 11.496]], "O": [[0.059, 5.75, 9.827], [5.891, 1.609, 2.568], [6.125, 1.67, 5.242], [7.503, 11.244, 0.975], [2.759, 9.264, 6.768], [7.249, 3.457, 8.984], [7.567, 0.834, 9.424], [1.853, 11.303, 2.822], [0.709, 9.067, 4.713], [2.423, 4.438, 11.209], [10.316, 4.458, 5.312], [9.456, 10.709, 9.951], [4.293, 6.684, 11.06], [1.633, 0.115, 6.826], [11.38, 10.048, 7.681], [6.458, 9.702, 9.71], [11.382, 5.288, 0.67], [3.436, 5.31, 1.957], [3.785, 0.347, 1.188], [5.912, 9.105, 5.385], [7.205, 4.222, 6.333], [9.324, 5.267, 7.786], [5.261, 7.129, 2.404], [0.655, 10.424, 9.964], [8.836, 2.02, 5.509], [9.375, 4.558, 10.292], [7.945, 6.396, 3.746], [9.078, 1.064, 2.826], [4.692, 11.413, 6.797], [4.298, 4.495, 6.462], [7.742, 3.454, 3.272], [1.724, 8.324, 8.907], [8.928, 6.408, 0.92], [4.798, 3.416, 10.624], [3.082, 2.195, 2.856], [5.187, 0.556, 10.702], [0.514, 4.699, 7.687], [6.906, 2.161, 0.16], [7.386, 10.961, 6.99], [7.339, 11.323, 4.07], [11.591, 2.713, 10.07], [7.22, 6.722, 7.92], [5.439, 5.13, 8.729], [3.353, 8.951, 3.841], [4.918, 3.876, 3.99], [1.582, 6.879, 1.69], [9.052, 7.74, 5.847], [6.756, 5.593, 10.991], [2.607, 2.428, 8.337], [0.409, 1.537, 1.119], [4.541, 11.394, 4.061], [5.377, 10.242, 1.628], [1.078, 3.822, 2.581], [3.357, 1.99, 5.624], [1.409, 6.847, 6.453], [2.986, 11.282, 8.932], [10.068, 2.773, 7.779], [8.018, 8.871, 2.506], [2.77, 5.798, 8.822], [10.791, 8.169, 10.999], [3.113, 8.951, 1.43], [10.557, 7.193, 3.207], [10.9, 7.591, 8.263], [10.071, 10.667, 1.265], [0.282, 1.772, 4.252], [2.943, 6.625, 4.312], [9.77, 9.892, 3.935], [8.92, 9.111, 8.283], [8.788, 6.925, 9.798], [5.173, 2.068, 8.136]], "Ta": [[6.179, 2.086, 10.029], [10.91, 4.016, 9.04], [7.547, 5.376, 9.4], [3.431, 7.231, 2.507], [5.785, 0.464, 0.98], [1.636, 5.022, 1.257], [10.749, 9.397, 9.474], [3.948, 5.167, 10.143], [3.654, 10.526, 2.579], [6.002, 10.886, 5.53], [5.645, 3.757, 7.361], [3.263, 1.061, 7.323], [7.704, 1.778, 3.988], [7.73, 10.638, 8.823], [9.13, 3.726, 6.428], [1.646, 10.196, 8.079], [9.031, 7.882, 3.873], [1.073, 6.552, 8.315], [1.272, 1.59, 2.736], [4.548, 2.123, 4.092], [9.034, 7.298, 7.645], [8.734, 10.716, 2.515], [2.171, 8.251, 5.295], [10.14, 6.318, 11.186]]}}, "run_times": ["melt and quench on the learned potential PET-MAD-S 1.6 (with VASP's single points, to correct its pressure), 6 runs (102 to 104 atoms): 6,111 to 14,255 s each on 4 vCPUs (AMD EPYC, Intel Xeon).", "r²SCAN+rVV10 relaxation in VASP, 6 runs (102 to 104 atoms): 958 to 7,433 s each on 16 vCPUs (AMD EPYC, Intel Xeon).", "r²SCAN response to a field in VASP, 4 runs (102 to 104 atoms): 1,470 to 3,365 s each on 16 vCPUs (AMD EPYC, Intel Xeon).", "r²SCAN+rVV10 force constants in VASP, 4 runs (102 to 104 atoms): 768 to 2,217 s each on 16 vCPUs (AMD EPYC, Intel Xeon).", "r²SCAN+rVV10 elastic constants in VASP, with no result: 2,991 s on 16 vCPUs (AMD EPYC).", "HSE06 levels in VASP, 4 runs (102 to 104 atoms): 301 to 724 s each on 16 vCPUs (AMD EPYC, Intel Xeon).", "r²SCAN optical spectrum in VASP, 4 runs (102 to 104 atoms): 701 to 1,643 s each on 16 vCPUs (AMD EPYC, Intel Xeon).", "r²SCAN+rVV10 elastic constants in VASP, 5 runs (102 to 104 atoms): 1,270 to 2,957 s each on 16 vCPUs (AMD EPYC, Intel Xeon)."]}